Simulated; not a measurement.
{"material": "amorphous Si₂₉Ge₂₁Se₃₉Te₁₁", "family": "infrared chalcogenide glasses", "design": {"base": "Se", "second": "Ge", "second_percent": 21, "third": "Te", "third_percent": 11, "fourth": "Si", "fourth_percent": 29}, "nominal_atomic_percent": {"Ge": 21.0, "Se": 39.0, "Si": 29.0, "Te": 11.0}, "method": "A learned potential (a NEP) cooled 6 melts of about 100 atoms (starting temperature 1200 K) at 0.7 K/ps, under 0.3 GPa, and another, PET-MAD, annealed them. r²SCAN+rVV10 then relaxed each glass's atoms and volume at 0 K. The melts were cooled under a load, which was chosen to bring six trial glasses near their measured densities. So fast a quench leaves more disorder than a real glass has, and the composition may really crystallise or unmix. VASP then calculated the cells in r²SCAN+rVV10 at one k-point, without spin. A cell counts as relaxed if no force is over 0.15 eV/Å. A learned potential proposes how the ions follow a strain or a field, and directions in which it slides are pinned. That can leave one cell's modulus a fifth too high. The moduli are Voigt's averages, an upper bound. Neighbours are counted within 0.4 Å of the sum of their covalent radii but not across four-membered rings, and their means are over the atoms. The mean bond length averages each kind of bond's median. The formation energy is from the elements' crystals and molecules, whose runs had their own cutoff and k-meshes, with no correction. The electrons' responses are plain r²SCAN's. The spectrum is of independent electrons on a finer mesh, with the empty bands raised by HSE06's shift. Tauc's line is fitted where α is 100,000 to 400,000 per cm. The index is at 1550 nm, from that spectrum alone. The index leaves out the defects' absorption, below the Tauc gap or under 0.25 eV in r²SCAN. A nearly gapless cell's index can be a fifth from the others'.", "check_against_measurements": {"summary": "Against measurements on chalcogenide films and glasses, this method's mean error, and its root-mean-square error in a change, were: density 3% low and 4% (32 cases, and 1 with no value); Young's modulus 14% low and 20% (32 cases); index 7% high and 11% (18 cases); dielectric constant κ 4% high and 24% (8 cases, and 2 with no value); Tauc gap 22% low and 29% (27 cases). Over amorphous materials of all sorts, they were 1% high and 2% for 50 bond lengths, and 1% high and 13% for 53 coordination numbers. Between like materials the Tauc gap did no better than predicting no change. There were too few cases to judge dielectric constant κ. No formation energy or thermal conductivity was compared.", "properties": {"density": {"bar": "met", "least_change_taken_as_resolved": "10%"}, "Young's modulus": {"bar": "missed, with an error in a change of 20%, against a bar of 13% and 44% for predicting no change", "least_change_taken_as_resolved": "22%"}, "refractive index": {"bar": "missed, with an error in a change of 11%, against a bar of 3.5% and 22% for predicting no change", "least_change_taken_as_resolved": "13%"}, "mean bond length": {"bar": "missed, with an error in a change of 2.7% among films, against a bar of 2% and 22% for predicting no change", "least_change_taken_as_resolved": "4%"}, "mean coordination number": {"bar": "missed, with an error in a change of 13% (15% among films), against a bar of 10% and 69% for predicting no change", "least_change_taken_as_resolved": "17%"}}, "failed": {"Tauc gap, between like materials": "an error in a change of 29%, against a bar of 9% and 24% for predicting no change"}}, "remarks": ["Tauc's line is fitted to the cells' mean r²SCAN spectrum of independent electrons, raised by that much, where α is 100,000 to 400,000 cm⁻¹."], "density_g_per_cm3": {"mean": 3.988, "standard_error": 0.048, "cells": 6}, "youngs_modulus_gpa": {"mean": 29.429, "standard_error": 1.512, "cells": 6}, "refractive_index": {"mean": 2.89, "standard_error": 0.036, "cells": 4}, "static_dielectric_constant": {"mean": 11.086, "standard_error": 0.857, "cells": 3}, "tauc_gap_ev": {"mean": 1.338, "standard_error": 0.038, "cells": 4}, "mean_coordination": {"mean": 2.973, "standard_error": 0.004, "cells": 6}, "mean_bond_length_angstrom": {"mean": 2.414, "standard_error": 0.005, "cells": 6}, "formation_energy_ev_per_atom": {"mean": -0.154, "standard_error": 0.004, "cells": 6}, "reuss_lower_bound_on_youngs_modulus_gpa": 27.456, "neighbours": {"Ge": {"Ge": {"number": 1.19, "median_distance_angstrom": 2.522}, "Se": {"number": 1.024, "median_distance_angstrom": 2.501}, "Si": {"number": 0.722, "median_distance_angstrom": 2.422}, "Te": {"number": 0.651, "median_distance_angstrom": 2.661}}, "Se": {"Ge": {"number": 0.551, "median_distance_angstrom": 2.501}, "Si": {"number": 1.56, "median_distance_angstrom": 2.298}}, "Si": {"Ge": {"number": 0.523, "median_distance_angstrom": 2.422}, "Se": {"number": 2.098, "median_distance_angstrom": 2.298}, "Si": {"number": 1.046, "median_distance_angstrom": 2.361}, "Te": {"number": 0.333, "median_distance_angstrom": 2.533}}, "Te": {"Ge": {"number": 1.242, "median_distance_angstrom": 2.661}, "Si": {"number": 0.879, "median_distance_angstrom": 2.533}, "Te": {"number": 0.03, "median_distance_angstrom": 2.739}}}, "spectrum": {"note": "Near and below the gap it includes the defect states that so fast a quench leaves.", "photon_energy_ev": [0.3, 0.8, 1.3, 1.8, 2.3, 2.8, 3.3, 3.8, 4.3], "epsilon_2": [0.0, 0.018, 0.575, 1.919, 3.574, 5.29, 7.098, 8.77, 9.682]}, "notes_on_the_results": {"remarks": ["Cell 4 gave no response to a field. The electrons didn't reach self-consistency.", "HSE06's highest filled and lowest empty levels at Γ, which may be a defect's, lie 1.31, 1.07, 0.90, 1.50 eV apart in the cells. It puts the six levels on each side of the gap 0.42 eV further apart, on average, than r²SCAN does.", "The cells' own indices are 2.826, 2.925, 2.834, 2.974, and those cells' mean density is 3.980 g/cm³."]}, "run_times": ["melt and quench on a learned NEP in LAMMPS, and an anneal on PET-MAD-S 1.6, 6 runs (100 atoms): 1,300 to 1,355 s each on 4 vCPUs (AMD EPYC).", "r²SCAN+rVV10 relaxation in VASP, 6 runs (100 atoms): 334 to 1,159 s each on 16 vCPUs (AMD EPYC, Intel Xeon).", "r²SCAN response to a field in VASP, 3 runs (100 atoms): 1,399 to 3,438 s each on 16 vCPUs (AMD EPYC).", "r²SCAN+rVV10 force constants in VASP, 3 runs (100 atoms): 409 to 553 s each on 16 vCPUs (AMD EPYC, Intel Xeon).", "r²SCAN+rVV10 elastic constants in VASP, 6 runs (100 atoms): 565 to 1,793 s each on 16 vCPUs (AMD EPYC, Intel Xeon).", "HSE06 levels in VASP, 4 runs (100 atoms): 131 to 229 s each on 16 vCPUs (AMD EPYC, Intel Xeon).", "r²SCAN optical spectrum in VASP, 4 runs (100 atoms): 333 to 775 s each on 16 vCPUs (AMD EPYC, Intel Xeon).", "r²SCAN response to a field in VASP, with no result: 5,900 s on 16 vCPUs (AMD EPYC)."]}